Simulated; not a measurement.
{"formula": "BaIF", "space_group": "P4/nmm", "property": "refractive index and optical absorption", "method": {"name": "r²SCAN+rVV10 by independent particles, moved to HSE06's gap, without excitons, local fields, phonons or spin–orbit coupling", "program": "dft", "known_error": "In our tests on 54 crystals with direct gaps over 1.2 eV, it missed the refractive index measured below the gap by 3% on average, while Abbe numbers were about a quarter too high, and absorption near the edge was often only half the measured."}, "notes": ["If p, d or f levels of I form a band edge, spin–orbit coupling mixes them, which can brighten a weak or forbidden transition, though not one that parity forbids, and can shrink the spread between polarisations.", "The onsets rest on HSE06's gap, which is too narrow in such halides, and leave out excitons, which lower a real edge and so take back part of that error. In our tests on five, that gap lay from 1.5 eV under the measured edge of absorption to 0.3 above it.", "The remaining notes are on the crystal's structure and ground state.", "The gap of a halide in r²SCAN+rVV10 is typically 25 to 35% too narrow, by our tests.", "With spin–orbit coupling a gap in r²SCAN+rVV10 is usually too narrow, so it needn't be nearer the real one than the gap without."], "caution": "Some of these results are doubtful; see the notes after them.", "values": {"refractive_index_at_long_wavelengths": 1.91, "electronic_permittivity": 3.63, "refractive_index_at_589_nm": 1.95, "refractive_index_at_589_nm_by_polarisation": {"across c": 1.95, "along c": 1.94}, "birefringence_at_long_wavelengths": 0.018, "birefringence_at_589_nm": 0.02, "abbe_number": 31, "onset_of_direct_absorption_at_1_per_μm_eV": 5.52, "onset_above_band_gap_eV": 0.54, "onset_of_direct_absorption_at_10_per_μm_eV": 6.24, "direct_absorption_at_589_nm_per_μm": 0, "efficiency_of_an_ideal_solar_cell_0.5_μm_thick_by_direct_absorption_percent": 0.0}, "structure": {"origin_choice": 2, "cell": {"a": 4.656, "c": 7.885}, "sites": [["Ba", "2c", 0.25, 0.25, 0.1692], ["I", "2c", 0.25, 0.25, 0.6528], ["F", "2a", 0.75, 0.25, 0]], "relaxed_in": "r²SCAN+rVV10", "starting_structure": "a measured one from the Crystallography Open Database"}, "ground_state": {"method": "r²SCAN+rVV10", "program": "dft", "energy_above_hull_meV_per_atom": 0, "magnetic_order": "none"}, "notes_on_the_results": {"notes": ["Every transition is moved up by 0.59 eV, which makes the least direct gap 4.98 eV, as in HSE06. That is also its band gap.", "The transition across r²SCAN+rVV10's least direct gap, at Γ, is forbidden or nearly so: its Kane energy 2|p|²/m is under 0.01 eV. The first transition at that point whose mean Kane energy is 1 eV or more lies 0.95 eV higher.", "Direct absorption that is under 1 per μm, but can still matter in a thick piece, begins at the least direct gap of 4.98 eV.", "Some polarisation reaches 1 per μm at 5.44 eV, and at 6.11 eV all of them do, a spread of 0.67 eV. By axis, it is first reached at 5.44 eV across c and 6.11 eV along c.", "Up to 12 eV, the mean ε₂, smoothed, has peaks of 10 at 6.8 eV and 4.0 at 9.8 eV.", "Spin–orbit coupling, which is left out, narrows the least direct gap by 0.37 eV, and may move the onsets by as much."]}, "run_times": {"this_property": ["HSE06 single point (6 atoms, 32 k-points): 9 s on 16 vCPUs (AMD EPYC).", "r²SCAN+rVV10 single point with independent-particle optics, 2 runs (6 atoms, 100 k-points): 11 s (1 k-point for the optics, 26 empty bands) and 1.9 min (41 empty bands) on 4 vCPUs (AMD EPYC).", "Together these used 11 vCPU-minutes."]}}